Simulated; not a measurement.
{"formula": "La4Ag3Zn2", "space_group": "P-3m1", "property": "plasma frequency and Fermi velocity", "method": {"name": "r²SCAN", "program": "The DFT code and BoltzTraP2 26.3.1", "known_error": "In our tests on 28 metals, its plasma frequencies missed the measured ones by 13% in the median and were mostly too high, most of all in the magnets Fe and FeSn, at 1.7 and 2.6 times the measured."}, "notes": ["BoltzTraP2 interpolated the bands from 5980 irreducible k-points. The sums over the Fermi surface are at 300 K, without spin–orbit coupling. The plasma frequency is Drude's, unscreened. All electrons are taken to have one mean free path λ, which isn't calculated. Correlations that make electrons heavier are left out."], "structure": {"cell": {"a": 5.22, "c": 9.75}, "sites": [["La", "2c", 0, 0, 0.3427], ["La", "2d", "1/3", "2/3", 0.1131], ["Ag", "1a", 0, 0, 0], ["Ag", "2d", "1/3", "2/3", 0.4999], ["Zn", "2d", "1/3", "2/3", 0.7814]], "relaxed_in": "r²SCAN", "starting_structure": "a calculated one from the Alexandria database"}, "values": {"plasma_frequency_eV": 3.06, "rms_fermi_velocity_1e5_m_per_s": 3.53, "resistivity_times_mean_free_path_1e-16_ohm_m2": 19.8, "lowest_plasma_frequency_eV": 2.54, "highest_plasma_frequency_eV": 3.28, "resistivity_times_mean_free_path_along_best_axis_1e-16_ohm_m2": 17.4, "resistivity_times_mean_free_path_along_worst_axis_1e-16_ohm_m2": 27.5}, "ground_state": {"method": "r²SCAN", "program": "dft", "energy_above_hull_meV_per_atom": 80, "magnetic_order": "none"}, "notes_on_the_results": {"notes": ["The plasma frequency is 3.28 eV in the ab plane and 2.54 along c, with a root mean square of 3.06. On their own k-mesh, these sums have 0.73 states per eV and atom at the Fermi level.", "The resistivity times λ is 17.4 × 10⁻¹⁶ Ω m² in the ab plane and 27.5 along c, with a harmonic mean of 19.8."]}, "run_times": {"this_property": ["r²SCAN single point with band energies (9 atoms, 243 k-points, bands at 44 k-points): 22 s on 4 vCPUs (AMD EPYC).", "r²SCAN single point with band energies, 14 runs (9 atoms, 243 k-points): from 11 s (bands at 119 k-points) to 51 s (bands at 1,495 k-points) on 16 vCPUs (AMD EPYC), summing to 6.3 min.", "BoltzTraP2, band interpolation and Boltzmann transport, 5 runs (9 atoms, 7 bands): from 2 s (44 irreducible k-points) to 23 s (2,020 irreducible k-points) on 4 vCPUs (Intel Xeon), summing to 36 s.", "BoltzTraP2, band interpolation and Boltzmann transport (9 atoms, 7 bands, 5,980 irreducible k-points): 3.9 min on 32 vCPUs (AMD EPYC).", "Together these used 3.8 vCPU-hours."]}}